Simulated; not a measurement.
{"formula": "PbH2F6", "space_group": "C2/c", "property": "relaxed structure and formation energy", "method": {"name": "r²SCAN+rVV10", "program": "dft", "known_error": "On molecular and organic crystals with hydrogen in our tests, none with a Hubbard U, it put 14 formation energies 0.1 eV per atom below their measured enthalpies, and made volumes 5% too small, on average. Its competing phases and elements may have used any of our builds. Put on one zero, their energies agreed within 0.13 meV per atom in nine of ten, but about one magnetic run in fifty ended in another state."}, "notes": ["A learned potential took the relaxation's first steps, and DFT finished it. No distortion of lower symmetry was looked for, except any that an order of spins or orbitals brings, so the crystal may be unstable against one.", "The values with spin–orbit coupling rest on a further run, with no atom moved. All the others leave it out. In our tests on four compounds of Pb, formation energies lay 0.12 eV per atom below measured enthalpies on average without the coupling, and 0.03 below with it.", "The hull is built from a list of measured and predicted phases of these elements, in the same method. Most of those were relaxed by a learned potential and then loosely by DFT, which in a few left the potential's cell as it was.", "Without spin–orbit coupling, which lowers free atoms of Tl, Pb, Bi and Po, the cohesive energy is too high.", "The formation energy leaves out zero-point energy, which matters with so much hydrogen.", "A label such as F1 counts that element's sites, in the structure's order.", "The formation energy is relative to fcc Pb, H₂ molecules and F₂ molecules.", "Our list of phases has no other structure of this formula, so none was compared.", "The gap of a halide in r²SCAN+rVV10 is typically 25 to 35% too narrow, by our tests."], "structure": {"cell": {"a": 10.479, "b": 8.131, "c": 4.797, "beta": 106.61}, "sites": [["Pb", "4e", 0, 0.1645, 0.25], ["H", "8f", 0.1283, 0.3363, 0.8005], ["F", "8f", 0.1093, 0.058, 0.6503], ["F", "8f", 0.1075, 0.3743, 0.6001], ["F", "8f", 0.1439, 0.2719, 0.1034]], "relaxed_in": "r²SCAN+rVV10", "before_relaxation": {"source": "a calculated one from the Alexandria database", "space_group": "C2/c", "cell": {"a": 10.917, "b": 8.436, "c": 4.878, "beta": 105.01}, "sites": [["Pb", "4e", 0, 0.1636, 0.25], ["H", "8f", 0.123, 0.327, 0.7971], ["F", "8f", 0.107, 0.0547, 0.638], ["F", "8f", 0.1075, 0.3635, 0.5968], ["F", "8f", 0.138, 0.2712, 0.0897]]}}, "values": {"formation_energy_eV_per_atom": -1.874, "energy_above_hull_meV_per_atom": 42, "cohesive_energy_eV_per_atom": 3.33, "band_gap_eV": 2.95, "gap_is_direct": true, "least_direct_gap_eV": 2.95, "density_g_per_cm3": 5.48, "volume_Å3_per_atom": 10.88, "magnetic_order": "none", "formation_energy_with_spin_orbit_eV_per_atom": -1.841, "band_gap_with_spin_orbit_eV": 2.98, "least_direct_gap_with_spin_orbit_eV": 2.98, "dimensions_of_bonding": 1, "is_polar": false, "nearest_neighbours_Å": {"H–F": 0.97, "Pb–F": 2.03}, "neighbours": {"Pb": "8 F at 2.03 to 2.43 Å [distorted PbF₈ triangular dodecahedron]", "H": "1 F at 0.97 Å, facing 1 F at 1.51 Å (F–H···F 173°)", "F1": "2 Pb at 2.12 and 2.26 Å (110° apart)", "F2": "1 H at 0.97 Å and 1 Pb at 2.43 Å", "F3": "1 H at 1.51 Å (bonded to another atom) and 1 Pb at 2.03 Å"}, "shortest_distances_of_other_pairs_Å": {"Pb–Pb": 3.59}, "lowest_mixture_of_other_formulas": [{"formula": "PbF4", "space_group": "I4_1/amd", "share_of_atoms": 0.556, "formation_energy_eV_per_atom": -2.106, "structure_is_from": "OQMD"}, {"formula": "HF", "space_group": "Cmc2_1", "share_of_atoms": 0.444, "formation_energy_eV_per_atom": -1.678, "structure_is_from": "our own calculations"}], "energy_above_that_mixture_meV_per_atom": 42}, "notes_on_the_results": {"notes": ["Through its 8 F, Pb shares edges with 2 Pb.", "The strongest bonds, judged by their lengths, form chains, and the shortest contact between those is H–F at 2.46 Å. Between atoms other than H it is F–F at 2.70 Å.", "The PbF₄ in the mixture lies 33 meV per atom below a measured form, which is in space group I4/mmm (COD 1528583).", "No moments survive from a start with parallel spins.", "The band gap is direct, at Γ."]}, "run_times": {"relaxation_and_ground_state": ["The learned potential PET-MAD, first guess at the structure, which DFT may not use (18 atoms): 12 s on 4 vCPUs (AMD EPYC).", "r²SCAN+rVV10 single point, 2 runs (18 atoms): 11 s (45 k-points, spin-polarised) and 14 s (32 k-points) on 4 vCPUs (Intel Xeon).", "r²SCAN+rVV10 relaxation, 2 runs (18 atoms): 9 s (200 k-points, 2 steps) and 13 s (45 k-points, 12 steps) on 16 vCPUs (Intel Xeon).", "r²SCAN+rVV10 single point with band energies, 2 runs (18 atoms, 60 k-points): 6 s (bands at 105 k-points) and 6 s (bands at 22 k-points) on 16 vCPUs.", "r²SCAN+rVV10+SOC single point with band energies (18 atoms, 32 k-points, bands at 11 k-points): 17 s on 16 vCPUs (Intel Xeon).", "Together these used 16 vCPU-minutes."]}}